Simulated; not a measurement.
{"material": "amorphous SiO₂/largely crystalline HfO₂ with an oxide layer of Tl, at 10.9×10¹⁴ cations/cm²", "family": "thinner and thicker dipole layers between amorphous silica and largely crystalline hafnia", "design": {"dopant": "Tl", "codopant": null, "share": 50, "cations": 12}, "added_cations_1e14_per_cm2": {"Tl": 10.88}, "method": "Learned potentials made this structure. NEP89 quenched the two films, and PET-MAD relaxed them, and then, with every mass set to 25 u, melted the middle of the stack at 5000 K, held it at 3200 K for 4.5 ps, cooled it to 1400 K in 9 ps and then to 100 K, and relaxed it. r²SCAN at 500 eV (PAW, Γ point, dipole correction) then relaxed it for up to 12 steps, towards 0.12 eV/Å. Atoms tagged 0 stayed where the potentials put them, and those tagged 2 moved as one body. The undoped stacks' and crystalline oxides' values were calculated beforehand in the DFT code, with the same PAW files. A threshold shift is the vacuum step of a blank, which is the same stack with a layer of HfO₂, less this stack's. The blank's layer has as many cations as this one. What HSE06 adds to the blank is taken from a blank with eight. No cell was tested for whether bonds still join the silica to the hafnia.", "check_against_measurements": "At this dose the method failed its check. With La, Al and Y, mean shifts from the blank were 0.37 V off, where predicting no shift gives 0.29, though the three came out in the measured order. From the stack with no layer, which wasn't the check's zero, they were 0.20 V off. The measured values were interpolated or scaled from other doses, and the other elements and quantities are unchecked at this one. No measured shift was compared for Tl.", "limits": "There is no silicon channel, gate metal or fixed charge, and the layer was put at the interface by hand. The potentials have no explicit long-range electrostatics. PET-MAD's energies favour large dipoles more than r²SCAN's do, so it probably exaggerates differences between layers. The slab's free faces can set its gap. The melt's height is fixed by an assumed volume for each oxide, which the added thickness mostly repeats.", "note": "This is one small glass. Its step scatters from glass to glass by 0.6 to 1.2 V, depending on the layer, so only the mean of many is a prediction. A state's shares are as the DFT code divides it among the atoms, and another division would give other shares.", "zero_of_the_shifts": "The blank only adds HfO₂ to HfO₂, which should shift nothing, yet its vacuum step lies 0.41 ± 0.05 V from that of the stack with no layer, for an unknown cause. So the zero of these shifts is unsure by about that much, and those from the blank were mostly more negative than the measured ones.", "threshold_shift_of_all_cells_V": {"mean": -1.462, "standard_error": 0.076, "cells": 119, "mean_from_the_stack_with_no_layer": -1.042}, "r2SCAN": {"vacuum_step_hafnia_less_silica_eV": -0.78, "slab_gap_eV": 2.735, "highest_filled_state_shares": {"O": 0.54, "Si": 0.01, "Hf": 0.03, "Tl": 0.42}, "lowest_empty_state_shares": {"O": 0.35, "Si": 0.02, "Hf": 0.07, "Tl": 0.56}, "threshold_shift_V": -1.203, "largest_force_left_eV_per_angstrom": 0.086, "dopants": {"Tl": {"effective_coordination_number": 3.03, "oxygen_bond_angstrom": 2.589, "share_of_its_oxygens_on_Si": 0.43, "share_of_its_oxygens_on_Hf": 0.57}}, "Si_O_Si_bridges": 45, "oxygens_on_one_Si": 6, "O_O_bonds": 0}, "structure_from_the_learned_potentials": {"cell_angstrom": [10.5, 10.5, 30.0], "elements": "O Si O O O O O O O O O O O Si Si Si O O Si Si O O O O Si Si O Si Si O Si O Si O O O O Si O Si Si O O O Si O O O O O Si O O O O O O O Si O Si O Si O O Si Si Si Si O O O Hf O O Hf Hf O O O O O O O O O O O O Hf O O O Hf O Hf O O O O O O Hf O Hf O O Hf Hf Hf O O Hf O O O Hf Hf O O O O Hf O Hf Hf O Hf O Hf O Hf O O Hf Hf O O O Hf O O O Hf O O Tl Tl Tl O Tl Tl Tl Tl Tl O O Tl Tl O Tl Tl", "tags": "011001110001000011001101111100011001001110000010100101100001111000110011111211222221112122211112112122211122112122221122112121221122211222111212111111111111111111", "positions_angstrom": [[9.02, 7.674, 5.887], [8.893, 6.124, 11.018], [3.353, 3.375, 11.585], [6.569, 7.898, 8.496], [5.704, 0.952, 7.538], [4.722, 10.064, 9.953], [4.434, 8.031, 14.553], [2.171, 9.872, 10.053], [7.184, 9.766, 5.949], [5.627, 4.313, 5.321], [6.888, 3.154, 7.205], [2.168, 5.649, 12.461], [9.786, 10.264, 5.846], [10.114, 6.482, 6.225], [3.222, 9.884, 6.167], [6.782, 3.162, 5.577], [2.549, 4.811, 9.623], [1.188, 8.136, 12.915], [4.653, 4.762, 6.586], [9.652, 3.538, 5.861], [5.601, 5.974, 10.134], [3.51, 7.548, 10.279], [3.261, 10.345, 7.719], [5.877, 2.116, 9.579], [5.053, 8.632, 13.216], [2.398, 6.463, 9.657], [1.07, 6.882, 10.465], [1.03, 6.804, 12.094], [9.175, 4.836, 8.483], [6.327, 1.685, 5.086], [5.993, 0.391, 6.014], [7.28, 10.087, 9.918], [5.966, 0.561, 10.247], [0.166, 2.249, 5.72], [3.303, 5.57, 6.162], [0.846, 3.057, 10.972], [5.41, 5.811, 7.552], [2.508, 6.942, 6.579], [6.055, 0.997, 11.773], [5.952, 6.084, 11.709], [7.812, 8.702, 9.222], [2.224, 7.022, 8.171], [3.272, 8.268, 6.086], [9.987, 6.098, 7.817], [8.67, 9.215, 6.377], [1.891, 0.118, 5.545], [8.539, 7.596, 10.255], [4.352, 3.371, 7.423], [8.083, 1.198, 13.508], [10.084, 5.055, 5.414], [0.534, 0.724, 6.249], [9.551, 4.889, 10.078], [1.067, 7.062, 5.867], [3.12, 3.955, 14.185], [7.526, 5.608, 11.766], [8.748, 9.251, 7.999], [8.274, 3.358, 5.005], [9.363, 3.619, 7.444], [5.638, 2.512, 8.011], [4.909, 5.207, 12.574], [6.535, 0.806, 13.327], [3.878, 9.274, 12.236], [2.299, 3.272, 10.324], [4.597, 10.316, 5.446], [0.81, 0.624, 7.878], [6.348, 6.304, 8.752], [3.405, 4.562, 12.746], [3.553, 9.148, 10.645], [2.168, 0.381, 8.768], [7.698, 5.417, 8.747], [6.195, 9.723, 13.643], [2.558, 1.932, 9.347], [9.15, 10.214, 20.77], [9.314, 3.921, 19.17], [7.253, 9.199, 20.972], [1.984, 0.716, 24.562], [1.974, 9.919, 20.927], [8.708, 1.347, 19.862], [3.733, 7.115, 24.994], [3.733, 9.922, 24.934], [7.232, 9.924, 24.942], [7.235, 1.865, 24.993], [3.734, 4.673, 24.94], [5.226, 8.875, 19.23], [7.249, 6.247, 21.046], [2.311, 9.915, 16.323], [8.974, 4.719, 22.986], [8.967, 6.581, 19.276], [8.983, 7.441, 23.178], [8.983, 0.719, 24.564], [5.482, 9.967, 22.981], [0.49, 0.756, 20.814], [5.57, 6.394, 19.248], [5.287, 10.119, 20.748], [0.237, 8.715, 21.374], [1.984, 5.967, 24.567], [0.438, 1.303, 17.906], [7.299, 7.894, 17.45], [8.973, 9.968, 22.98], [5.634, 1.239, 19.709], [7.232, 4.675, 24.948], [5.483, 4.719, 22.985], [5.485, 0.718, 24.566], [2.039, 3.301, 19.399], [5.595, 5.0, 20.829], [0.187, 6.026, 21.199], [3.734, 1.863, 24.992], [0.235, 3.304, 23.466], [1.902, 4.864, 20.825], [0.809, 9.927, 17.504], [1.981, 4.715, 22.984], [3.69, 6.988, 17.379], [3.736, 8.553, 23.463], [1.985, 2.188, 23.175], [5.484, 7.44, 23.181], [1.981, 9.964, 22.979], [3.713, 7.324, 19.265], [0.198, 7.432, 19.761], [0.232, 9.923, 24.932], [0.235, 7.115, 24.992], [3.677, 8.737, 21.318], [7.227, 3.709, 21.322], [0.234, 8.552, 23.462], [1.765, 6.251, 19.233], [7.234, 3.308, 23.469], [8.878, 4.951, 20.844], [7.235, 7.117, 24.995], [3.735, 3.304, 23.466], [10.044, 9.039, 16.305], [3.94, 2.49, 19.734], [0.236, 1.864, 24.991], [8.982, 5.969, 24.57], [5.486, 2.191, 23.18], [3.679, 5.937, 20.858], [7.106, 7.643, 19.394], [5.485, 5.968, 24.57], [8.984, 2.192, 23.178], [0.233, 4.673, 24.937], [1.818, 8.88, 19.132], [0.006, 2.372, 19.554], [3.803, 3.473, 21.392], [1.984, 7.438, 23.177], [0.226, 3.508, 21.351], [7.233, 8.558, 23.466], [5.597, 1.726, 14.275], [5.212, 3.861, 19.177], [7.33, 3.328, 14.701], [7.918, 10.157, 16.765], [2.324, 4.804, 16.679], [3.402, 0.7, 20.564], [5.593, 6.33, 16.152], [9.504, 9.253, 13.673], [3.21, 1.448, 13.945], [9.138, 6.648, 16.518], [7.232, 2.596, 18.254], [9.958, 6.247, 12.252], [9.595, 9.176, 19.121], [0.354, 3.513, 13.297], [4.64, 9.896, 16.534], [5.89, 7.591, 12.259], [9.415, 1.769, 10.406], [2.083, 7.667, 15.206]]}, "structure_after_r2SCAN": {"cell_angstrom": [10.5, 10.5, 30.0], "elements": "O Si O O O O O O O O O O O Si Si Si O O Si Si O O O O Si Si O Si Si O Si O Si O O O O Si O Si Si O O O Si O O O O O Si O O O O O O O Si O Si O Si O O Si Si Si Si O O O Hf O O Hf Hf O O O O O O O O O O O O Hf O O O Hf O Hf O O O O O O Hf O Hf O O Hf Hf Hf O O Hf O O O Hf Hf O O O O Hf O Hf Hf O Hf O Hf O Hf O O Hf Hf O O O Hf O O O Hf O O Tl Tl Tl O Tl Tl Tl Tl Tl O O Tl Tl O Tl Tl", "tags": "011001110001000011001101111100011001001110000010100101100001111000110011111211222221112122211112112122211122112122221122112121221122211222111212111111111111111111", "positions_angstrom": [[9.02, 7.674, 5.887], [8.913, 6.119, 11.011], [3.433, 3.414, 11.516], [6.569, 7.898, 8.496], [5.704, 0.952, 7.538], [4.731, 10.044, 9.942], [4.483, 7.925, 14.489], [2.181, 9.861, 10.046], [7.184, 9.766, 5.949], [5.627, 4.313, 5.321], [6.888, 3.154, 7.205], [2.216, 5.674, 12.414], [9.786, 10.264, 5.846], [10.114, 6.482, 6.225], [3.222, 9.884, 6.167], [6.782, 3.162, 5.577], [2.502, 4.804, 9.602], [1.184, 8.138, 12.881], [4.653, 4.762, 6.586], [9.652, 3.538, 5.861], [5.606, 5.962, 10.131], [3.507, 7.531, 10.277], [3.261, 10.345, 7.719], [5.873, 2.109, 9.575], [5.076, 8.608, 13.18], [2.386, 6.453, 9.653], [1.054, 6.89, 10.447], [1.039, 6.795, 12.073], [9.175, 4.836, 8.483], [6.327, 1.685, 5.086], [5.993, 0.391, 6.014], [7.289, 10.086, 9.924], [5.965, 0.551, 10.237], [0.166, 2.249, 5.72], [3.303, 5.57, 6.162], [0.898, 3.039, 11.08], [5.41, 5.811, 7.552], [2.508, 6.942, 6.579], [6.026, 0.989, 11.767], [5.982, 6.089, 11.699], [7.816, 8.701, 9.223], [2.224, 7.022, 8.171], [3.272, 8.268, 6.086], [9.987, 6.098, 7.817], [8.67, 9.215, 6.377], [1.891, 0.118, 5.545], [8.549, 7.595, 10.252], [4.352, 3.371, 7.423], [8.182, 1.096, 13.338], [10.084, 5.055, 5.414], [0.534, 0.724, 6.249], [9.559, 4.88, 10.074], [1.067, 7.062, 5.867], [3.115, 3.934, 14.109], [7.547, 5.598, 11.757], [8.748, 9.251, 7.999], [8.274, 3.358, 5.005], [9.363, 3.619, 7.444], [5.638, 2.512, 8.011], [4.945, 5.234, 12.587], [6.603, 0.784, 13.286], [3.887, 9.251, 12.224], [2.297, 3.267, 10.335], [4.597, 10.316, 5.446], [0.81, 0.624, 7.878], [6.348, 6.304, 8.752], [3.445, 4.575, 12.692], [3.556, 9.132, 10.633], [2.168, 0.381, 8.768], [7.698, 5.417, 8.747], [6.169, 9.734, 13.64], [2.553, 1.927, 9.353], [9.161, 10.11, 20.674], [9.312, 3.809, 19.057], [7.271, 9.084, 20.893], [1.997, 0.603, 24.457], [1.99, 9.846, 20.836], [8.702, 1.231, 19.76], [3.746, 7.002, 24.889], [3.746, 9.809, 24.83], [7.245, 9.811, 24.837], [7.248, 1.752, 24.888], [3.746, 4.559, 24.835], [5.267, 8.752, 19.165], [7.258, 6.129, 20.954], [2.347, 9.892, 16.228], [8.986, 4.606, 22.881], [8.989, 6.465, 19.198], [8.995, 7.327, 23.074], [8.996, 0.605, 24.46], [5.495, 9.854, 22.876], [0.504, 0.661, 20.698], [5.574, 6.267, 19.167], [5.307, 10.02, 20.657], [0.269, 8.614, 21.27], [1.997, 5.854, 24.462], [0.433, 1.195, 17.784], [7.299, 7.725, 17.368], [8.985, 9.855, 22.875], [5.597, 1.08, 19.518], [7.244, 4.562, 24.843], [5.495, 4.606, 22.88], [5.498, 0.604, 24.461], [2.043, 3.183, 19.294], [5.599, 4.863, 20.729], [0.211, 5.925, 21.097], [3.746, 1.75, 24.887], [0.247, 3.19, 23.362], [1.91, 4.746, 20.725], [0.863, 9.819, 17.406], [1.994, 4.601, 22.879], [3.752, 7.009, 17.314], [3.748, 8.44, 23.358], [1.997, 2.075, 23.07], [5.496, 7.327, 23.076], [1.994, 9.85, 22.874], [3.747, 7.238, 19.237], [0.217, 7.326, 19.664], [0.244, 9.809, 24.827], [0.247, 7.002, 24.887], [3.684, 8.621, 21.189], [7.241, 3.587, 21.21], [0.247, 8.439, 23.357], [1.795, 6.149, 19.127], [7.246, 3.195, 23.364], [8.895, 4.834, 20.737], [7.248, 7.003, 24.89], [3.747, 3.191, 23.361], [10.129, 8.806, 16.267], [3.933, 2.355, 19.634], [0.248, 1.75, 24.886], [8.995, 5.856, 24.465], [5.499, 2.077, 23.075], [3.683, 5.827, 20.785], [7.114, 7.518, 19.332], [5.497, 5.855, 24.465], [8.996, 2.079, 23.073], [0.245, 4.56, 24.832], [1.84, 8.807, 19.037], [-0.008, 2.252, 19.434], [3.822, 3.365, 21.282], [1.996, 7.324, 23.072], [0.227, 3.402, 21.235], [7.246, 8.444, 23.361], [5.788, 1.778, 14.273], [5.203, 3.728, 19.079], [7.629, 3.245, 14.665], [8.013, 9.991, 16.752], [2.455, 4.786, 16.766], [3.449, 0.639, 20.64], [5.624, 6.185, 16.109], [9.45, 9.021, 13.653], [3.408, 1.424, 13.958], [9.145, 6.452, 16.483], [7.208, 2.485, 18.111], [9.974, 6.238, 12.248], [9.582, 9.062, 19.041], [0.603, 3.411, 13.511], [4.692, 9.625, 16.498], [5.943, 7.615, 12.204], [9.257, 1.852, 10.872], [2.096, 7.561, 15.145]]}, "run_times": ["melt and quench of 2 cells with the learned potential PET-MAD, 64 runs (162 atoms): 2,665 to 5,609 s each on 4 vCPUs (AMD EPYC, Intel Xeon).", "r²SCAN relaxation, 119 runs (162 atoms): 107 to 829 s each on 16 vCPUs (AMD EPYC, Intel Xeon).", "HSE06 single point, 4 runs (162 atoms): 426 to 900 s each on 16 vCPUs (AMD EPYC, Intel Xeon)."]}